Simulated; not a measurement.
{"subject": "A step of wet etching: the In–O bond of In(OH)₂(H₂O)–OSn(OH)₃, attacked in water by HCl, with 3 further water molecules", "context": "The cluster is a free molecule that stands for one site of an oxide of In, Ga, Zn or Sn, such as IGZO or ITO, with no lattice to hold it. A metal starts with at most four neighbours here, fewer than it has in many solids, and so may react far more easily than its film. Its levels include its uptake of water, which is taken to be fast, so they aren't like for like with a nonmetal's. It can take up only the case's own few waters, which it shares with any second metal, so it may still have too few. The etchant is met in hydrochloric acid and the SC-2 clean. Clusters and etchants are crossed systematically, so this needn't be a workable etch, and one step's rate isn't a film's etch rate.", "cluster_smiles": "[OH][Sn]([OH])([OH])[O:2][In:1]([OH])([OH])<-[OH2]", "etchant_smiles": "[ClH:3]", "numbered_atoms": "1 is the centre, 2 leaves it, and 3 or an atom like it attacks. Protons on N, O, S and halogens are free to move, so the names are of the starting forms.", "total_charge": 0, "method": {"search": "A learned potential (OrbMol-v2), with a correction for the solvent that we fitted to DFT, searched at random for the complexes, intermediates and saddles, with protons passing directly or by way of the other molecules. It kept only paths on which the named etchant breaks the named bond, though a water may bind the centre too, and which leave the cluster's other bonds whole. So an attack by another of the molecules, on another bond or on a capping group may be faster. It also left out structures with a further bridge to a metal, which can be much lower. Most of that search ran on a quicker network that we taught to copy the potential, which then refined the lowest. A second search tried more of the waters on each metal, and other ways of sharing them and their protons, at the minima and saddles of the likelier paths, and a third did so again at those that then seemed to decide the barrier. DFT converged those that seemed clearly lower, and ωB97M-V chose among them. B3LYP-D4 binds each of a metal's ligands about 10 kJ/mol more weakly than ωB97M-V. That, and its liking for H₃O⁺, were then allowed for in choosing those forms, the paths and the side wells. All structures are closed shells, so no path by way of radicals, or of the solid's own electrons and holes, was searched.", "structures_and_vibrations": "B3LYP-D4 in PySCF, in a C-PCM continuum of water with SMD's radii (but at least 2 Å for metals), then converged the lowest candidates, followed each saddle downhill to both its ends by relaxations in short steps, and gave the vibrations, by differences of its forces. Its basis is def2-SVP on H to F, and def2-TZVP on heavier atoms without the main groups' f functions, with diffuse functions on N, chalcogens and halogens. Every structure, vibration and energy here is from DFT or beyond. ", "energies": "Final energies are single points by PySCF, in the def2-TZVPD basis with density fitting, in SMD's continuum of water at 25 °C, with SMD18's radii for Br and I and at least 2 Å for each metal. Elements past Kr have def2's scalar-relativistic core potentials, and there is no other relativity, no spin–orbit coupling and no counterpoise correction. The second continuum is C-PCM, with 1.2 times the van der Waals radii (1.32 Å for H, and at least 2.4 Å for metals) and no surface tensions. The values in a vacuum are on the same structures. There most ions with two or more negative charges don't bind their last electrons, which only the basis holds in. CCSD(T) is a composite estimate of its basis limit in a vacuum, with ωB97M-V's solvation energy added: Hartree–Fock in quadruple zeta, MP2's correlation extrapolated from triple and quadruple zeta (both by PySCF), and Psi4's DLPNO-CCSD(T) less its local MP2 in triple zeta, with its normal cut-offs, but for a tight one on pairs and looser ones on triples. The bases are jun-cc-pV(n+d)Z for H, B to F and Al to Cl, cc-pwCVnZ for the d block, and aug-cc-pwCVnZ less its highest diffuse shell for the heavier p block, with core potentials from Cu on. The d block's outer cores and the heavier p block's d shells are correlated, and other cores are frozen. On 14 small reactions of ours, the local approximation was 0.014 eV (0.6% of their mean size) from canonical CCSD(T) on average, and at most 0.04 eV (3%), and bound every complex a little too weakly.", "charges_and_bond_orders": "Charges, Wiberg's bond orders (both in intrinsic atomic orbitals) and frontier levels are ωB97M-V's in SMD. Atoms are numbered by their lines in that point's own structure, and angles are in degrees.", "free_energies": "A free energy adds to each method's energy the zero-point and thermal terms of a rigid rotor and harmonic oscillator, with Grimme's free-rotor entropy for soft modes, at 1 mol/L. Each state is the lowest arrangement that was found for it, with no symmetry number or entropy of conformers, so values are for one bond. Changes of conformer and of hydrogen bonds, the moves of protons away from an intermediate's centre or within the reactants' and products' complexes, and a metal's uptake of water are all taken to be fast.", "barriers_and_rates": "The barrier is the largest rise in free energy along the path, from the separate reactants, their complex, or any intermediate that is reached before that rise's top. B3LYP-D4, with estimated thermal terms, judges which minima off the path are so reached. But where such a minimum seemed deep enough to raise the barrier, and its way in lay within about 30 kJ/mol of that top, ωB97M-V at 25 °C settles it for all methods. Every method's barrier is along the path that is lowest by ωB97M-V, which needn't be its own lowest. Rates are Eyring's, with no tunnelling or recrossing. The continuum is that of pure water at 25 °C at every temperature, which is a rough stand-in for a hot or concentrated bath, and its own entropy is counted in the energy. Bringing molecules together costs a gas's entropy here, so a barrier from the separate reactants probably grows too fast with temperature, by roughly 15 kJ/mol in 100 K, and these rates give no reliable activation energy."}, "known_errors": "These calculations missed their check against measurements, in every method. On 31 measured rates of molecules in water, ωB97M-V's barriers are 13 kJ/mol (17%) off on average, which is over a hundredfold in rate. It orders 49 of 53 clearly different pairs of molecules' rates rightly, but its differences are about as far off as the measured ones are large. Against 19 etch rates of Si, Ge and their compounds, each taken as one site's barrier, it's 27 kJ/mol (30%) off, and orders only 16 of 21 clear pairs rightly, so it doesn't predict selectivities. Its 22 activation energies are 30 kJ/mol (51%) too low on average. No molecule tested an oxidation, fluoride's attack on Si, or any bond of Si or Ge but Si–O, and nothing tested HfO₂, ZrO₂, a low-k film or any III–V compound but AlN. For metals, ωB97M-V's barriers are 15 kJ/mol (29%) too low on average for eight exchanges on dissolved Al and Ga. Against nine etch rates of metals' oxides they are 44 (54%) too low, and order only 8 of 14 clear pairs rightly. In our own tests, three new searches in place of the one, with an earlier and less thorough way of following them up, moved 102 barriers by 4 kJ/mol (6%) on average, 13 of them by over 10, and by at most 26. Converging and vibrating the structures again in a triple-zeta basis on every atom moved 21 smaller cases' barriers by 1.2 kJ/mol (1.4%) on average, and by at most 4. The forces leave out the grid's response. Adding it, on a finer grid, moved 34 structures' free energies by 0.3 kJ/mol on average (0.4% of a typical barrier), and by at most 3.", "separate_reactants": {"about": "The zero of every level is the cluster alone at 1 mol/L, and the etchant together with its waters at 1 mol/L, each in the continuum. That leaves out the coming together of Cl⁻ and H₃O⁺ from a dilute bath, whose free energy is +22 kJ/mol by ωB97M-V at 1 mol/L, from three waters round each. Its metal has taken up no more water there, so the other levels include any that it then binds.", "cluster": {"centre": "In2", "centre's_charge": 1.65, "centre's_neighbours": [{"atoms": "In2–O5", "group": "O(Sn), which leaves", "length_ang": 2.065, "bond_order": 0.54, "charge": -1.06, "hydrogen_bonds_accepted": 0}, {"atoms": "In2–O1", "group": "OH", "length_ang": 2.043, "bond_order": 0.62, "charge": -0.99, "hydrogen_bonds_accepted": 0, "angle_from_the_leaving_atom": 113}, {"atoms": "In2–O3", "group": "OH", "length_ang": 2.045, "bond_order": 0.61, "charge": -0.99, "hydrogen_bonds_accepted": 0, "angle_from_the_leaving_atom": 114}, {"atoms": "In2–O4", "group": "OH₂", "length_ang": 2.231, "bond_order": 0.3, "charge": -0.74, "hydrogen_bonds_accepted": 0, "angle_from_the_leaving_atom": 101}], "highest_filled_eV": -10.721, "lowest_empty_eV": -0.364}, "etchant_with_its_waters": {"molecules": "Cl⁻ + H₃O⁺ + 2 H₂O", "highest_filled_eV": -9.665}}, "mechanism": "binding first: the metal takes a new group, beside its waters or in place of one, and the bond breaks afterwards", "lowest_path_found": [{"point": "the reactants' complex", "molecules": "InSnH₁₄O₁₀⁺ + Cl⁻", "free_energy_at_25_C_kJ_per_mol": {"ωB97M-V": -130.4, "PBE0-D3(BJ)": -109.7, "r²SCAN-D4": -128.5, "LC-ωPBE-D3(BJ)": -121.8, "ωB97M-V in C-PCM": -150.6}, "energy_without_thermal_terms_by_ωB97M-V_kJ_per_mol": -203.2, "centre": "In6", "centre's_charge": 1.6, "centre's_neighbours": [{"atoms": "In6–O5", "group": "OH(Sn), which leaves", "length_ang": 2.15, "bond_order": 0.38, "charge": -0.88, "hydrogen_bonds_accepted": 0}, {"atoms": "In6–O7", "group": "OH₂", "length_ang": 2.229, "bond_order": 0.3, "charge": -0.74, "hydrogen_bonds_accepted": 0, "angle_from_the_leaving_atom": 88}, {"atoms": "In6–O8", "group": "OH", "length_ang": 2.057, "bond_order": 0.6, "charge": -0.99, "hydrogen_bonds_accepted": 0, "angle_from_the_leaving_atom": 177}, {"atoms": "In6–O11", "group": "OH₂", "length_ang": 2.237, "bond_order": 0.3, "charge": -0.74, "hydrogen_bonds_accepted": 0, "angle_from_the_leaving_atom": 87}, {"atoms": "In6–O12", "group": "OH₂", "length_ang": 2.295, "bond_order": 0.26, "charge": -0.73, "hydrogen_bonds_accepted": 0, "angle_from_the_leaving_atom": 83}, {"atoms": "In6–O13", "group": "OH₂", "length_ang": 2.29, "bond_order": 0.27, "charge": -0.72, "hydrogen_bonds_accepted": 0, "angle_from_the_leaving_atom": 83}]}, {"point": "saddle 1", "what": "Between the two ends of its descents, In6–Cl10 forms.", "unstable_mode_per_cm": "57i", "that_mode_mostly_changes": ["In6–Cl10"], "free_energy_at_25_C_kJ_per_mol": {"ωB97M-V": -108.2, "PBE0-D3(BJ)": -85.0, "r²SCAN-D4": -106.0, "LC-ωPBE-D3(BJ)": -99.5, "ωB97M-V in C-PCM": -128.1}, "energy_without_thermal_terms_by_ωB97M-V_kJ_per_mol": -178.1, "centre": "In6", "centre's_charge": 1.59, "centre's_neighbours": [{"atoms": "In6–O5", "group": "OH(Sn), which leaves", "length_ang": 2.101, "bond_order": 0.42, "charge": -0.88, "hydrogen_bonds_accepted": 0}, {"atoms": "In6–O7", "group": "OH₂", "length_ang": 2.283, "bond_order": 0.27, "charge": -0.73, "hydrogen_bonds_accepted": 0, "angle_from_the_leaving_atom": 91}, {"atoms": "In6–O8", "group": "OH", "length_ang": 2.031, "bond_order": 0.65, "charge": -0.97, "hydrogen_bonds_accepted": 0, "angle_from_the_leaving_atom": 145}, {"atoms": "In6–Cl10", "group": "Cl", "length_ang": 3.344, "bond_order": 0.17, "charge": -0.75, "hydrogen_bonds_accepted": 2, "angle_from_the_leaving_atom": 63}, {"atoms": "In6–O11", "group": "OH₂", "length_ang": 2.185, "bond_order": 0.33, "charge": -0.76, "hydrogen_bonds_accepted": 0, "angle_from_the_leaving_atom": 94}, {"atoms": "In6–O12", "group": "OH₂", "length_ang": 2.236, "bond_order": 0.31, "charge": -0.75, "hydrogen_bonds_accepted": 0, "angle_from_the_leaving_atom": 88}]}, {"point": "intermediate 1", "what": "an intermediate with the bond whole, and a new group other than water on the metal", "molecules": "InSnH₁₄O₁₀Cl", "free_energy_at_25_C_kJ_per_mol": {"ωB97M-V": -165.0, "PBE0-D3(BJ)": -137.9, "r²SCAN-D4": -163.4, "LC-ωPBE-D3(BJ)": -156.4, "ωB97M-V in C-PCM": -185.8}, "energy_without_thermal_terms_by_ωB97M-V_kJ_per_mol": -224.9, "centre": "In6", "centre's_charge": 1.48, "centre's_neighbours": [{"atoms": "In6–O5", "group": "OH(Sn), which leaves", "length_ang": 2.163, "bond_order": 0.37, "charge": -0.88, "hydrogen_bonds_accepted": 0}, {"atoms": "In6–O8", "group": "OH₂", "length_ang": 2.313, "bond_order": 0.25, "charge": -0.71, "hydrogen_bonds_accepted": 0, "angle_from_the_leaving_atom": 177}, {"atoms": "In6–Cl10", "group": "Cl", "length_ang": 2.447, "bond_order": 0.68, "charge": -0.55, "hydrogen_bonds_accepted": 0, "angle_from_the_leaving_atom": 96}, {"atoms": "In6–O11", "group": "OH₂", "length_ang": 2.308, "bond_order": 0.25, "charge": -0.71, "hydrogen_bonds_accepted": 0, "angle_from_the_leaving_atom": 92}, {"atoms": "In6–O12", "group": "OH₂", "length_ang": 2.235, "bond_order": 0.3, "charge": -0.76, "hydrogen_bonds_accepted": 0, "angle_from_the_leaving_atom": 92}, {"atoms": "In6–O13", "group": "OH", "length_ang": 2.103, "bond_order": 0.46, "charge": -0.91, "hydrogen_bonds_accepted": 1, "angle_from_the_leaving_atom": 90}]}, {"point": "saddle 2", "what": "Between the two ends of its descents, In6–O5 breaks.", "unstable_mode_per_cm": "59i", "that_mode_mostly_changes": ["O5–In6"], "free_energy_at_25_C_kJ_per_mol": {"ωB97M-V": -116.5, "PBE0-D3(BJ)": -96.5, "r²SCAN-D4": -119.0, "LC-ωPBE-D3(BJ)": -109.6, "ωB97M-V in C-PCM": -132.7}, "energy_without_thermal_terms_by_ωB97M-V_kJ_per_mol": -185.1, "centre": "In6", "centre's_charge": 1.49, "centre's_neighbours": [{"atoms": "In6–O5", "group": "OH(Sn), which leaves", "length_ang": 3.13, "bond_order": 0.06, "charge": -0.88, "hydrogen_bonds_accepted": 1}, {"atoms": "In6–O7", "group": "OH₂", "length_ang": 2.235, "bond_order": 0.3, "charge": -0.75, "hydrogen_bonds_accepted": 0, "angle_from_the_leaving_atom": 53}, {"atoms": "In6–O8", "group": "OH₂", "length_ang": 2.209, "bond_order": 0.33, "charge": -0.75, "hydrogen_bonds_accepted": 0, "angle_from_the_leaving_atom": 81}, {"atoms": "In6–Cl10", "group": "Cl", "length_ang": 2.421, "bond_order": 0.72, "charge": -0.53, "hydrogen_bonds_accepted": 0, "angle_from_the_leaving_atom": 164}, {"atoms": "In6–O12", "group": "OH₂", "length_ang": 2.205, "bond_order": 0.33, "charge": -0.76, "hydrogen_bonds_accepted": 0, "angle_from_the_leaving_atom": 83}, {"atoms": "In6–O13", "group": "OH", "length_ang": 2.065, "bond_order": 0.57, "charge": -1.0, "hydrogen_bonds_accepted": 0, "angle_from_the_leaving_atom": 79}]}, {"point": "the products' complex", "molecules": "InH₉O₅Cl⁺ + SnH₅O₅⁻", "free_energy_at_25_C_kJ_per_mol": {"ωB97M-V": -128.8, "PBE0-D3(BJ)": -109.6, "r²SCAN-D4": -128.9, "LC-ωPBE-D3(BJ)": -121.9, "ωB97M-V in C-PCM": -149.0}, "energy_without_thermal_terms_by_ωB97M-V_kJ_per_mol": -195.3, "centre": "In6", "centre's_charge": 1.47, "centre's_neighbours": [{"atoms": "In6–O5", "group": "OH(Sn), which leaves", "length_ang": 4.197, "bond_order": 0, "charge": -0.89, "hydrogen_bonds_accepted": 1}, {"atoms": "In6–O7", "group": "OH₂", "length_ang": 2.246, "bond_order": 0.29, "charge": -0.75, "hydrogen_bonds_accepted": 0}, {"atoms": "In6–O8", "group": "OH₂", "length_ang": 2.213, "bond_order": 0.32, "charge": -0.75, "hydrogen_bonds_accepted": 0}, {"atoms": "In6–Cl10", "group": "Cl", "length_ang": 2.474, "bond_order": 0.64, "charge": -0.57, "hydrogen_bonds_accepted": 0}, {"atoms": "In6–O11", "group": "OH₂", "length_ang": 2.326, "bond_order": 0.24, "charge": -0.72, "hydrogen_bonds_accepted": 0}, {"atoms": "In6–O12", "group": "OH₂", "length_ang": 2.245, "bond_order": 0.29, "charge": -0.74, "hydrogen_bonds_accepted": 0}, {"atoms": "In6–O13", "group": "OH", "length_ang": 2.078, "bond_order": 0.56, "charge": -1.01, "hydrogen_bonds_accepted": 0}]}], "barrier": {"at_25_C_kJ_per_mol": {"ωB97M-V": 48.5, "PBE0-D3(BJ)": 41.4, "r²SCAN-D4": 44.4, "LC-ωPBE-D3(BJ)": 46.8, "ωB97M-V in C-PCM": 53.1}, "range_over_the_methods_kJ_per_mol": 11.7, "that_range_as_percent_of_ωB97M-V's_barrier": 24, "by_ωB97M-V_it_runs": "from intermediate 1 to saddle 2", "its_parts_by_ωB97M-V_kJ_per_mol": {"energy_in_a_vacuum": -16.1, "the_continuum": 55.8, "zero_point_energy": 3.5, "thermal_enthalpy": -5.1, "minus_T_times_entropy": 10.4}, "the_same_rise_by_the_structures'_B3LYP-D4_kJ_per_mol": 41.6}, "rates": [{"celsius": 25, "barrier_by_ωB97M-V_kJ_per_mol": 48.5, "log10_of_the_rate_per_second_with_1_mol_per_L_of_etchant_with_its_parts_together": {"ωB97M-V": 4.3, "PBE0-D3(BJ)": 5.5, "r²SCAN-D4": 5.0, "LC-ωPBE-D3(BJ)": 4.6, "ωB97M-V in C-PCM": 3.5}}, {"celsius": 80, "barrier_by_ωB97M-V_kJ_per_mol": 50.0, "log10_of_the_rate_per_second_with_1_mol_per_L_of_etchant_with_its_parts_together": {"ωB97M-V": 5.5, "PBE0-D3(BJ)": 6.5, "r²SCAN-D4": 6.1, "LC-ωPBE-D3(BJ)": 5.7, "ωB97M-V in C-PCM": 4.8}}], "net_reaction": {"about": "That bond's reaction with the neutral reagent, between separate molecules in the continuum with no explicit water, each at 1 mol/L but for water, which is pure. Against eight measured equilibria, ωB97M-V's net reactions are 28 kJ/mol (109%) too favourable for the four in which HF replaces a borate's OH, and 6 (47%) off on average for the rest.", "smiles": "Cl + [OH][In]([OH])(<-[OH2])[O][Sn]([OH])([OH])[OH] >> [OH][In]([OH])(<-[OH2])[Cl] + [OH][Sn]([OH])([OH])[OH]", "free_energy_at_25_C_kJ_per_mol": {"ωB97M-V": -90.9, "PBE0-D3(BJ)": -92.1, "r²SCAN-D4": -87.5, "LC-ωPBE-D3(BJ)": -87.7, "CCSD(T)": -86.2, "ωB97M-V in C-PCM": -85.2}, "energy_without_thermal_terms_by_ωB97M-V_kJ_per_mol": -72.3}, "starts_in_the_search": 11886, "series": ["In(OH)₂(H₂O) bound to a metal through O, in which what changes is the group that leaves", "In(OH)₂(H₂O)–OSn(OH)₃ with each etchant"], "structures_ang": {"the separate cluster": ["O 2.135 0.627 2.503", "In 0.316 -0.018 1.835", "O -1.032 -0.760 3.182", "O 0.867 -1.789 0.595", "O -0.501 1.229 0.406", "Sn -0.664 0.874 -1.496", "O 0.386 2.025 -2.724", "O -2.467 1.193 -2.258", "O -0.155 -1.062 -1.714", "H 2.230 0.404 3.443", "H -1.922 -0.691 2.802", "H 0.567 -1.637 -0.353", "H 1.827 -1.939 0.563", "H 1.318 2.087 -2.452", "H -3.153 0.721 -1.757", "H 0.247 -1.264 -2.576"], "the reactants' complex": ["O -3.079 1.454 -1.169", "Sn -1.670 1.613 0.246", "O 0.042 2.671 0.030", "O -1.781 0.453 1.905", "O -0.562 0.020 -0.573", "In 1.266 -0.912 0.068", "O 2.098 1.132 0.383", "O 3.056 -1.791 0.575", "O -2.569 3.236 1.082", "Cl -0.949 -1.717 -3.168", "O 0.335 -1.038 2.098", "O 1.812 -0.721 -2.153", "O 0.169 -2.840 -0.500", "H -2.945 0.691 -1.753", "H -0.016 3.544 0.450", "H -2.108 0.954 2.669", "H 1.355 1.816 0.299", "H 2.934 -2.747 0.673", "H 2.496 1.256 1.259", "H -3.529 3.110 1.143", "H 0.923 -0.744 2.811", "H 1.043 -1.029 -2.698", "H 2.560 -1.290 -2.403", "H -0.892 -0.369 -1.414", "H -0.489 -0.449 2.135", "H -0.265 -2.705 -1.382", "H 0.768 -3.598 -0.613"], "saddle 1": ["O -2.070 -1.147 0.898", "Sn -0.047 -1.495 1.104", "O -0.070 -2.452 2.895", "O 0.060 -3.228 0.053", "O 0.223 -0.381 -0.667", "In -0.454 1.525 -1.235", "O 1.693 2.202 -1.614", "O -1.232 2.635 -2.748", "O 0.394 0.274 2.067", "Cl 1.369 -0.147 -3.485", "O -0.210 2.367 0.766", "O -2.501 0.905 -0.585", "O 2.262 -1.665 1.096", "H -2.525 -1.148 1.755", "H -0.274 -3.392 2.775", "H -0.069 -3.067 -0.895", "H 2.275 2.077 -0.845", "H -0.510 3.003 -3.281", "H 1.968 1.520 -2.281", "H 0.153 0.236 3.005", "H -1.019 2.779 1.111", "H -2.414 0.079 0.017", "H -3.086 0.659 -1.319", "H 0.743 -0.756 -1.409", "H 0.006 1.565 1.385", "H 2.720 -0.807 1.110", "H 2.615 -2.143 0.327"], "intermediate 1": ["O -2.231 -2.416 0.472", "Sn -0.245 -2.041 0.804", "O -0.161 -3.098 2.562", "O 0.359 -3.605 -0.364", "O -0.376 -0.724 -0.862", "In 0.304 1.308 -1.156", "O -0.871 -0.255 1.980", "O 1.009 3.504 -1.336", "O 1.681 -1.300 1.044", "Cl 1.157 0.975 -3.426", "O -1.725 1.935 -2.058", "O 2.242 0.872 -0.132", "O -0.529 1.866 0.693", "H -2.519 -3.141 1.047", "H -0.424 -2.542 3.311", "H 1.327 -3.647 -0.389", "H -1.812 -0.304 2.213", "H 0.533 4.104 -0.737", "H 0.928 3.900 -2.220", "H 1.968 -1.369 1.968", "H -2.119 1.285 -2.666", "H 2.994 0.722 -0.727", "H 2.086 -0.014 0.378", "H -0.512 -1.214 -1.687", "H -2.390 2.073 -1.361", "H -0.735 0.661 1.474", "H 0.060 2.466 1.175"], "saddle 2": ["O 2.410 2.619 -0.529", "Sn 0.855 1.301 -0.659", "O 0.787 1.511 -2.689", "O 0.566 1.192 1.386", "O -0.996 0.408 -0.731", "In -1.151 -2.295 0.840", "O -2.515 -0.539 1.061", "O 0.080 -1.134 2.258", "O 1.959 -0.453 -0.643", "Cl -1.650 -4.030 2.454", "O -0.437 3.256 -0.509", "O 0.803 -2.647 -0.119", "O -2.063 -2.822 -0.937", "H 2.825 2.595 0.348", "H 1.547 2.026 -3.000", "H 1.283 1.614 1.884", "H -2.026 0.038 0.376", "H 0.927 -1.571 2.446", "H -2.435 -0.087 1.918", "H 2.488 -0.540 -1.451", "H -1.276 0.201 -1.635", "H 0.706 -3.137 -0.952", "H 1.283 -1.757 -0.358", "H 0.311 -0.182 1.916", "H -1.276 3.205 -0.998", "H -3.026 -2.813 -0.821", "H 0.021 4.040 -0.855"], "the products' complex": ["O 2.344 3.683 -0.726", "Sn 1.555 1.842 -0.944", "O 2.235 1.736 -2.866", "O 0.994 1.746 1.046", "O -0.406 1.684 -1.452", "In -1.019 -1.827 0.764", "O -1.846 0.136 0.053", "O 0.231 -0.487 2.005", "O 2.450 0.057 -0.567", "Cl -0.141 -3.759 2.035", "O -2.594 -1.474 2.439", "O 0.641 -1.826 -0.748", "O -2.371 -2.742 -0.522", "H 2.212 4.003 0.181", "H 2.189 2.603 -3.299", "H 0.364 2.444 1.283", "H -2.692 0.014 -0.406", "H 1.036 -0.918 2.332", "H -1.276 0.709 -0.560", "H 3.094 -0.152 -1.263", "H -0.514 1.547 -2.407", "H 0.309 -1.767 -1.659", "H 1.346 -1.105 -0.660", "H 0.526 0.411 1.595", "H -3.250 -2.189 2.491", "H -2.306 -3.705 -0.436", "H -3.111 -0.664 2.290"]}, "run_times": ["search by a learned potential (OrbMol-v2) plus a model of solvation (27 atoms): 1,007 s on 32 vCPUs (AMD EPYC).", "convergence of saddles, with the descents to their ends, by B3LYP-D4 in C-PCM water, in PySCF, 4 runs (27 atoms): 687 to 927 s each on 16 vCPUs (AMD EPYC, Intel Xeon).", "relaxation of the lowest candidates by B3LYP-D4 in C-PCM water, in PySCF, 5 runs (27 atoms): 585 to 711 s each on 16 vCPUs (AMD EPYC, Intel Xeon).", "search by a learned potential (OrbMol-v2) plus a model of solvation, 6 runs (11 to 27 atoms): 124 to 1,526 s each on 16 vCPUs (AMD EPYC, Intel Xeon).", "vibrations by B3LYP-D4 in C-PCM water, in PySCF, 8 runs (27 atoms): 700 to 1,186 s each on 32 vCPUs (AMD EPYC, Intel Xeon).", "def2-TZVPD single points in PySCF, in four functionals in SMD water, and in ωB97M-V also in C-PCM and a vacuum, 9 runs (27 atoms): 652 to 1,218 s each on 8 vCPUs (AMD EPYC, Intel Xeon).", "relaxation of the lowest candidates by B3LYP-D4 in C-PCM water, in PySCF (16 atoms): 409 s on 8 vCPUs (Intel Xeon).", "vibrations by B3LYP-D4 in C-PCM water, in PySCF (16 atoms): 333 s on 16 vCPUs (AMD EPYC).", "relaxation of the lowest candidates by B3LYP-D4 in C-PCM water, in PySCF, 4 runs (2 to 11 atoms): 16 to 324 s each on 4 vCPUs (AMD EPYC).", "vibrations by B3LYP-D4 in C-PCM water, in PySCF, 4 runs (2 to 11 atoms): 7 to 170 s each on 4 vCPUs (AMD EPYC, Intel Xeon).", "search by a learned potential (OrbMol-v2) plus a model of solvation, 3 runs (2 to 9 atoms): 9 to 236 s each on 4 vCPUs (AMD EPYC).", "def2-TZVPD single points in PySCF, in four functionals in SMD water, and in ωB97M-V also in C-PCM and a vacuum, 5 runs (2 to 16 atoms): 9 to 436 s each on 4 vCPUs (AMD EPYC, Intel Xeon)."]}